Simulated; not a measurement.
{"formula": "ZrW2O8", "space_group": "P2_13", "property": "relaxed structure and ground state", "method": {"name": "r²SCAN+rVV10", "program": "dft", "spin_orbit_shift_from": {"band gap": "r²SCAN+rVV10+SOC", "formation energy": "r²SCAN+rVV10+SOC"}, "in_general": "The crystal is relaxed with density functional theory in a plane-wave PAW code, using r²SCAN+rVV10, with spin. That is r²SCAN, a meta-GGA functional, with the nonlocal rVV10 term for dispersion forces. DFT starts from a learned potential's guess (PET-MAD or PET-OMat) where that lies near the starting structure, and from the starting structure too where the guess goes far. A few collinear magnetic orders are tried wherever a moment survives, and the relaxation keeps the starting symmetry unless such an order lowers it. All this is at 0 K, for perfectly ordered crystals, without zero-point energy, spin–orbit coupling or a Hubbard U."}, "values": {"volume_Å3_per_atom": 17.61, "density_g_per_cm3": 5.03, "formation_energy_eV_per_atom": -2.646, "cohesive_energy_eV_per_atom": 6.79, "band_gap_eV": 4.16, "least_direct_gap_eV": 4.24, "formation_energy_with_spin_orbit_eV_per_atom": -2.636, "band_gap_with_spin_orbit_eV": 4.12, "magnetic_order": "none"}, "structure": {"cell": {"a": 9.185}, "sites": [["Zr", "4a", 0.2517, 0.2517, 0.2517], ["W", "4a", 0.5912, 0.5912, 0.5912], ["W", "4a", 0.8492, 0.8492, 0.8492], ["O", "4a", 0.4834, 0.4834, 0.4834], ["O", "4a", 0.7402, 0.7402, 0.7402], ["O", "12b", 0.036, 0.8062, 0.8163], ["O", "12b", 0.0439, 0.3031, 0.1883]], "relaxed_in": "r²SCAN+rVV10", "starting_structure": "a measured one from the Crystallography Open Database", "before_relaxation": {"space_group": "P2_13", "cell": {"a": 9.155}, "sites": [["Zr", "4a", 0.2515, 0.2515, 0.2515], ["W", "4a", 0.5913, 0.5913, 0.5913], ["W", "4a", 0.8509, 0.8509, 0.8509], ["O", "4a", 0.4833, 0.4833, 0.4833], ["O", "4a", 0.7414, 0.7414, 0.7414], ["O", "12b", 0.0381, 0.8058, 0.82], ["O", "12b", 0.0427, 0.3026, 0.1883]]}}, "measured": ["Measured at an unlisted temperature: a = 9.155 Å (Acta Crystallographica C 51, 2210, 1995; COD 1000396). The relaxed volume is 1.0% larger. In the measured cell, the relaxed fractional coordinates put every atom within 0.04 Å of its measured place."], "notes_on_the_results": {"notes": ["Relaxed ZrW₂O₈: space group P2_13, 44 atoms in the primitive cell, 17.61 Å³ per atom, 5.03 g/cm³", "Neighbours: Zr has 6 O (3 at 2.05 and 3 at 2.11 Å) [ZrO₆ octahedron]. W1 has 5 O (1 at 1.72, 3 at 1.81 and 1 at 2.37 Å). W2 has 4 O (1 at 1.73 and 3 at 1.79 Å) [WO₄ tetrahedron]. O1 has 1 W at 1.72 Å. O2 has 2 W at 1.73 and 2.37 Å (180° apart). O3 and O4 have 1 W at 1.79 to 1.81 Å and 1 Zr at 2.05 to 2.11 Å (W–O–Zr 154 to 173°). The shortest Zr–W distance is 3.77 Å.", "Formation energy: −2.646 eV per atom, from ω-Zr (space group P6/mmm, lower in r²SCAN+rVV10 than its usual form), bcc W (space group Im-3m) and O₂ molecules.", "Magnetism: no moments survive from a start with parallel spins.", "Band gap (r²SCAN+rVV10): 4.16 eV, indirect, from R to a point near k = (0.43, 0, 0). The least direct gap is 4.24 eV, at a point near k = (0.43, 0, 0). Here k is in the reciprocal axes of the conventional cell.", "Band gap in r²SCAN+rVV10, with spin–orbit coupling: 4.12 eV, against 4.16 eV without it. With it the least direct gap is 4.20 eV.", "In r²SCAN+rVV10 the coupling raises the formation energy by 0.010 eV per atom, to −2.636."]}, "run_times": {"this_calculation": ["The learned potential PET-MAD, first guess at the structure, which DFT may not use (44 atoms): 13 s on 4 vCPUs (Intel Xeon).", "r²SCAN+rVV10 single point, 3 runs (44 atoms): from 7 s (3×3×3 k-mesh) to 14 s (54 k-points) on 16 vCPUs (AMD EPYC), summing to 34 s.", "r²SCAN+rVV10 relaxation (44 atoms, 3×3×3 k-mesh, 6 steps): 43 s on 16 vCPUs (AMD EPYC).", "r²SCAN+rVV10 single point with band energies, 3 runs (44 atoms, 3×3×3 k-mesh): from 27 s (bands at 34 k-points) to 57 s (bands at 23 k-points) on 16 vCPUs, summing to 1.9 min.", "r²SCAN+rVV10+SOC single point with band energies, 2 runs (44 atoms, 3×3×3 k-mesh, bands at 12 k-points): 44 s to 2.0 min each on 16 vCPUs.", "Together these used 95 vCPU-minutes."]}}